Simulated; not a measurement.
{"property": "formation energy and charge levels of a defect in a 2D semiconductor or insulator", "host": "monolayer MoTe₂ (2H)", "formula": "MoTe2", "defect": "Ca on a site of Mo", "symbol": "Ca_Mo", "series": ["Atoms on a site of Mo, in monolayer MoTe₂, with what is put in changing", "Monolayers with Ca on the site of a cation, with the host changing"], "method": "Plane-wave PAW DFT in our DFT code, on a free-standing monolayer that repeats only in its plane, with no symmetry and no vibrations. r²SCAN+rVV10 made 69 rough relaxations in a cell of 36 sites at one k-point, from different sites, remade bonds, random moves and net spins, and from the lowest neutral shapes among 120 relaxations in a learned potential. The search had no starts from the learned potential PET-MAD. In 3,051 other cases its starts gave a neutral form over 0.1 eV (4% of a typical gap) below the other first starts' in 1.0%, and such a form of another defect in 2.4%. That test covered only neutral states. r²SCAN+rVV10 relaxed the lowest few at each charge in the main cell of 108 sites at Γ, and HSE06, which has no dispersion here, relaxed the lowest few of those, and each charge's shape at the next. r²SCAN+rVV10 also tried HSE06's lowest. rev-vdW-DF2 relaxed only r²SCAN+rVV10's lowest, or failing that HSE06's. Each of these three functionals has its own lattice, which is held. Forces were brought under 0.025 eV/Å. The charges from −2 to +2 were tried. The screened hybrid is a single point on HSE06's structure. It is r²SCAN with a share of exact exchange that follows the sheet's calculated screening, from 5% at short range to 100% at long range. Spin–orbit coupling is only in the values that name it, which are single points with any moment along the normal. Each listed charge's lowest state in the main cell was tested by our DFT code's search for lower electronic states. A charged cell is corrected to a lone defect by our own form of the dielectric-slab correction (after Komsa and others, Phys. Rev. X 4, 031044), with r²SCAN+rVV10's static polarisabilities and the far atoms' potentials. The large cell has 243 sites.", "lab_check_and_known_error": "This kind missed its lab check for levels, sites and ionisation energies, and passed it for the type of doping. The levels were measured by tunnelling in Mo and W dichalcogenides on substrates, while these sheets are free, and are themselves uncertain by 0.1 to 0.35 eV. With spin–orbit shifts added, HSE06's one-electron levels missed 21 measured depths by 0.30 eV on average (14% of the gap, against a mark of 10%), mostly by being shallower, and ordered 87% of clearly different pairs rightly. Its charge transition levels missed 12 by 0.29 eV (15%), the screened hybrid's by 0.27 (14%), and both ordered only 55% rightly. HSE06 had the measured type of doping in 24 of 26 cases, and the site, shape or spin in 10 of 14, some of them measured on thicker crystals, and two hosts' ionisation energies missed by 3% on average. Before doubtful measurements were set aside those were 25 of 29, 10 of 15 and, for three hosts, 6%. No formation energy was checked against a measurement. In r²SCAN+rVV10, and mostly in Mo and W dichalcogenides, a cell about twice as large moved formation energies and levels by 0.02 eV on average (under 1% of the mean energy or gap), though a shallow carrier's can move by 0.2. In that functional VASP repeated 49 formation energies to 0.02 eV on average (0.7% of their mean size), and 99 levels to under 0.01 eV (0.3% of the gap). In 59 cases from across this kind, a search with three times the starts found an HSE06 state that was over 0.1 eV lower (4% of a typical gap) at 10 of 195 charges, by up to 0.85 eV, though at none in a Mo or W dichalcogenide.", "definitions": "A defect counts as named while its guests stay near their sites and no other atom leaves its own by most of a bond. Other defects of the same atoms, such as swaps, weren't searched in full. Charge transition levels are thermodynamic, between the lowest shapes and spins found at each charge, and include the weakly screened energy of charging a sheet in vacuum. Of the band gaps, only the screened hybrid's and G₀W₀'s have that energy too, so a level just beyond another method's edge (a negative depth) can be inside a free sheet's gap. The screened hybrid's depths can be a few tenths of an eV too large, as its gap is mostly wider than G₀W₀'s and lacks spin–orbit coupling. A substrate or a dielectric would narrow the gap, and make donors and acceptors shallower. A carrier spreads over the cell if its mean weight on the outer half of the atoms is over 60% of that on all. A charge that is only such a carrier isn't counted, and a method that doesn't hold a charge has no value for its levels. A defect that is positive at mid-gap acts as a donor, and one that is negative as an acceptor, while a neutral one may still be a deep trap. There two charges are given where a level lies within 0.1 eV, and a neutral defect's spread carrier counts as given up. The screening length is 2π times the in-plane polarisability. One-electron levels are Kohn–Sham eigenvalues above that method's valence band, aligned by the far atoms with no charge correction. They're among the ten bands on either side of the last filled one, less those that spread over the cell. Without spin or spin–orbit coupling each holds two electrons. HSE06's solid reservoirs have r²SCAN+rVV10's cells, which are scaled to its own minimum unless they hold layers, chains or molecules. In a limit that is rich in one of the host's elements, the monolayer sets the other's, and no further compound is considered. A method in which the monolayer is unstable against its elements has no such limits. Heights count from the bent sheet, and nearest atoms are in Å from the defect's middle, with z along the normal. Moments are Hirshfeld's. A small v is a vacancy.", "notes": ["Ca_Mo(0) has another spin within 0.05 eV in HSE06, so its spin is undecided.", "Ca_Mo(-1) has another spin within 0.05 eV in HSE06, so its spin is undecided.", "Ca_Mo(-2) has another spin within 0.05 eV in HSE06, so its spin is undecided.", "Ca_Mo(-2) has opposed moments in HSE06, which favours them, so it may be a broken-symmetry stand-in for the true spin state. Its largest moment is 0.7 μB there, and 0.6 in r²SCAN+rVV10.", "In HSE06 the level to the charge +2 lies well inside the valence band, and isn't listed.", "In HSE06 the charge -2 is stable over less than 0.15 eV, which is within the method's error."], "host_values": {"lattice_constants_Å": {"HSE06": [3.512], "r²SCAN+rVV10": [3.54], "rev-vdW-DF2": [3.538]}, "bonds_in_HSE06_Å": {"Mo–Te": [2.7]}, "band_gap_eV": {"HSE06": 1.57, "screened hybrid": 1.9, "r²SCAN+rVV10": 1.17, "rev-vdW-DF2": 1.11, "r²SCAN+rVV10 with spin–orbit coupling": 1.04, "G₀W₀ from r²SCAN, on HSE06's structure": 1.67}, "valence_band_from_the_vacuum_eV": {"HSE06": -5.22, "screened hybrid": -5.4, "r²SCAN+rVV10": -5.08, "rev-vdW-DF2": -5.08, "r²SCAN+rVV10 with spin–orbit coupling": -4.95}, "static_screening_length_in_r²SCAN+rVV10_Å": 67.6, "carriers_trapped_by_the_perfect_sheet": {"about": "In the same cells and methods, the sheet with no defect was searched for a pair of holes or of electrons that traps itself, from joined atoms and broken bonds, and in HSE06 for a single carrier, from a few distortions. A positive depth means that they are lower trapped than in the band, and a negative one that the state is metastable. No barrier to trapping was calculated, and none of this was checked against a measurement.", "states": [{"carriers": "an electron", "structure_in_HSE06": "No bond is made or broken. The largest moment is 0.78 μB, on Mo.", "transition": "(0/-1)", "below_the_conduction_band_eV": {"HSE06": -0.06, "screened hybrid": 0.02}}, {"carriers": "two electrons", "structure_in_HSE06": "No bond is made or broken. The largest moment is 0.80 μB, on Mo.", "transition": "(0/-2)", "below_the_conduction_band_eV": {"HSE06": -0.33, "screened hybrid": -0.24}}]}, "formation_energy_eV_per_formula_unit": {"HSE06": -1.0, "r²SCAN+rVV10": -0.66, "rev-vdW-DF2": -0.53}}, "formation_energy_when_neutral_eV": {"from fcc Ca and bcc Mo": {"HSE06": 1.42, "r²SCAN+rVV10": 0.88, "rev-vdW-DF2": 1.04, "r²SCAN+rVV10 in the large cell": 0.88}, "on the two limits": "They are lower bounds, since a guest's own compounds with the host's elements may form first, which can raise them by several eV.", "Mo-rich, with Ca from fcc Ca": {"HSE06": 1.42, "r²SCAN+rVV10": 0.88, "rev-vdW-DF2": 1.04}, "Te-rich, with Ca from fcc Ca": {"HSE06": 0.42, "r²SCAN+rVV10": 0.22, "rev-vdW-DF2": 0.51}}, "charge_with_the_Fermi_level_at_mid_gap": {"HSE06": "-1", "screened hybrid": "-1", "r²SCAN+rVV10": "-1", "rev-vdW-DF2": "-1"}, "charges_stable_within_the_gap": {"HSE06": [0, -1, -2], "screened hybrid": [1, 0, -1, -2]}, "charge_transition_levels": [{"transition": "(+1/0)", "from_the_vacuum_eV": {"HSE06": -5.26, "screened hybrid": -5.24, "r²SCAN+rVV10": -5.24, "rev-vdW-DF2": -5.21, "r²SCAN+rVV10 with spin–orbit coupling": -5.19, "r²SCAN+rVV10 in the large cell": -5.25}, "above_the_valence_band_eV": {"HSE06": -0.05, "screened hybrid": 0.16, "r²SCAN+rVV10": -0.16, "rev-vdW-DF2": -0.13, "r²SCAN+rVV10 with spin–orbit coupling": -0.25, "r²SCAN+rVV10 in the large cell": -0.18}, "below_the_conduction_band_eV": {"HSE06": 1.62, "screened hybrid": 1.74, "r²SCAN+rVV10": 1.34, "rev-vdW-DF2": 1.24, "r²SCAN+rVV10 with spin–orbit coupling": 1.28, "r²SCAN+rVV10 in the large cell": 1.35}}, {"transition": "(0/-1)", "from_the_vacuum_eV": {"HSE06": -4.71, "screened hybrid": -4.68, "r²SCAN+rVV10": -4.69, "rev-vdW-DF2": -4.63, "r²SCAN+rVV10 with spin–orbit coupling": -4.64, "r²SCAN+rVV10 in the large cell": -4.71}, "above_the_valence_band_eV": {"HSE06": 0.51, "screened hybrid": 0.72, "r²SCAN+rVV10": 0.39, "rev-vdW-DF2": 0.45, "r²SCAN+rVV10 with spin–orbit coupling": 0.3, "r²SCAN+rVV10 in the large cell": 0.37}, "below_the_conduction_band_eV": {"HSE06": 1.06, "screened hybrid": 1.19, "r²SCAN+rVV10": 0.78, "rev-vdW-DF2": 0.66, "r²SCAN+rVV10 with spin–orbit coupling": 0.74, "r²SCAN+rVV10 in the large cell": 0.8}}, {"transition": "(-1/-2)", "from_the_vacuum_eV": {"HSE06": -3.78, "screened hybrid": -3.74, "r²SCAN+rVV10": -3.78, "rev-vdW-DF2": -3.87, "r²SCAN+rVV10 with spin–orbit coupling": -3.76, "r²SCAN+rVV10 in the large cell": -3.82}, "above_the_valence_band_eV": {"HSE06": 1.43, "screened hybrid": 1.66, "r²SCAN+rVV10": 1.3, "rev-vdW-DF2": 1.21, "r²SCAN+rVV10 with spin–orbit coupling": 1.19, "r²SCAN+rVV10 in the large cell": 1.26}, "below_the_conduction_band_eV": {"HSE06": 0.14, "screened hybrid": 0.24, "r²SCAN+rVV10": -0.13, "rev-vdW-DF2": -0.1, "r²SCAN+rVV10 with spin–orbit coupling": -0.15, "r²SCAN+rVV10 in the large cell": -0.08}}], "agreement_of_the_methods": "HSE06, r²SCAN+rVV10 and rev-vdW-DF2 agree on the sign of the formation energy from the elements, and span 0.54 eV, or 38% of the largest. HSE06, screened hybrid, r²SCAN+rVV10 and rev-vdW-DF2 agree on its charge at mid-gap. From the vacuum, the 4 functionals' (+1/0) levels span 0.05 eV, or 3% of HSE06's gap. From the vacuum, the 4 functionals' (0/-1) levels span 0.08 eV, or 5% of HSE06's gap. From the vacuum, the 4 functionals' (-1/-2) levels span 0.13 eV, or 8% of HSE06's gap.", "states": [{"charge": 1, "method": "HSE06", "net_spin_μB": 1, "structure": "One Ca lies on a site of Mo, with 6 Te at 2.96 (×4) and 2.98 (×2) Å and 6 Mo at 3.67 (×2), 3.71 (×2) and 3.76 (×2) Å.", "largest_moments_μB": ["Mo 0.52", "Mo 0.52", "Mo 0.15", "Mo -0.11", "Mo -0.11"], "Bader_charges_e": ["Ca +1.33"], "one_electron_levels_in_the_gap_eV": {"HSE06": ["0.54: up, empty, 69% on Mo, 28% on Te", "0.58: up, empty, 64% on Mo, 32% on Te", "1.13: up, empty, 75% on Mo, 25% on Te", "0.57 (×2): down, empty, 67% on Mo, 30% on Te", "0.98: down, empty, 67% on Mo, 29% on Te", "1.36: down, empty, 71% on Mo, 29% on Te"], "r²SCAN+rVV10 with spin–orbit coupling": ["0.08: empty", "0.14 (×2): empty", "0.21: empty", "0.46: empty", "0.72: empty", "0.94: empty"]}, "charge_correction_eV": 0.61, "nearest_atoms": ["Ca 0.00 0.00 -0.01", "Te -0.01 2.30 -1.86", "Te 1.99 -1.16 -1.86", "Te -0.01 2.30 1.86", "Te 1.98 -1.16 1.86", "Te -2.03 -1.17 1.83", "Te -2.04 -1.18 -1.84", "Mo 1.79 3.20 0.00", "Mo 3.67 -0.05 0.00", "Mo -1.76 3.26 0.00", "Mo 1.94 -3.16 0.00", "Mo -1.99 -3.19 0.00", "Mo -3.76 -0.12 0.00"]}, {"charge": 0, "method": "HSE06", "net_spin_μB": 2, "structure": "One Ca lies on a site of Mo, with 6 Te at 2.95 (×2) and 2.97 (×4) Å and 6 Mo at 3.64 (×2), 3.69 (×2) and 3.73 (×2) Å.", "largest_moments_μB": ["Mo 0.60", "Mo 0.60", "Mo 0.44", "Mo 0.44", "Mo 0.14", "Mo 0.14", "Mo -0.11"], "Bader_charges_e": ["Ca +1.32"], "one_electron_levels_in_the_gap_eV": {"HSE06": ["0.59: up, empty, 66% on Mo, 31% on Te", "1.09: up, empty, 75% on Mo, 25% on Te", "0.65: down, empty, 65% on Mo, 31% on Te", "0.93: down, empty, 70% on Mo, 26% on Te", "1.13: down, empty, 65% on Mo, 31% on Te, 5% on Ca"], "r²SCAN+rVV10 with spin–orbit coupling": ["0.15: empty", "0.26: empty", "0.44: empty", "0.59: empty", "0.70: empty"]}, "nearest_atoms": ["Ca 0.00 0.00 -0.01", "Te 1.96 -1.13 -1.89", "Te 1.96 -1.13 1.89", "Te -0.02 2.31 1.85", "Te -2.01 -1.14 1.85", "Te -0.02 2.32 -1.86", "Te -2.02 -1.14 -1.86", "Mo 1.87 -3.12 0.00", "Mo 3.64 -0.05 0.00", "Mo 1.77 3.24 0.00", "Mo -1.92 -3.16 0.00", "Mo -1.76 3.29 0.00", "Mo -3.73 -0.12 0.00"], "next_states_found": [{"higher_by_eV": {"HSE06": 0.01}, "net_spin_μB": 0, "structure": "One Ca lies on a site of Mo, with 6 Te at 2.95 (×2) and 2.97 (×4) Å and 6 Mo at 3.64 (×2), 3.70 (×2) and 3.72 (×2) Å. Its moments are opposed (a broken-symmetry state), so this isn't a true gap between multiplets."}, {"higher_by_eV": {"HSE06": 0.21}, "net_spin_μB": 4, "structure": "One Ca lies on a site of Mo, with 6 Te at 2.96 Å and 6 Mo at 3.68 Å."}]}, {"charge": -1, "method": "HSE06", "net_spin_μB": 3, "structure": "One Ca lies on a site of Mo, with 6 Te at 2.96 Å and 6 Mo at 3.67 Å.", "largest_moments_μB": ["Mo 0.54", "Mo 0.54", "Mo 0.54", "Mo 0.54", "Mo 0.54", "Mo 0.53", "Mo 0.13"], "Bader_charges_e": ["Ca +1.32"], "one_electron_levels_in_the_gap_eV": {"HSE06": ["0.99: up, empty, 75% on Mo, 25% on Te", "1.09 (×2): down, empty, 69% on Mo, 28% on Te", "1.23: down, empty, 64% on Mo, 32% on Te, 5% on Ca"], "r²SCAN+rVV10 with spin–orbit coupling": ["0.54: empty", "0.58: empty", "0.67 (×2): empty"]}, "charge_correction_eV": 0.67, "nearest_atoms": ["Ca 0.00 0.00 0.00", "Te -1.98 -1.14 1.88", "Te 0.00 2.28 1.88", "Te 1.98 -1.14 1.88", "Te -1.98 -1.14 -1.88", "Te 1.98 -1.14 -1.88", "Te 0.00 2.29 -1.88", "Mo 3.67 -0.09 0.00", "Mo 1.76 3.22 0.00", "Mo -1.91 -3.13 0.00", "Mo -3.67 -0.09 0.00", "Mo -1.76 3.23 0.00", "Mo 1.91 -3.14 0.00"], "next_states_found": [{"higher_by_eV": {"HSE06": 0.04}, "net_spin_μB": 1, "structure": "One Ca lies on a site of Mo, with 6 Te at 2.96 Å and 6 Mo at 3.68 Å. Its moments are opposed (a broken-symmetry state), so this isn't a true gap between multiplets."}]}, {"charge": -2, "method": "HSE06", "net_spin_μB": 2, "structure": "One Ca lies on a site of Mo, with 6 Te at 2.95 (×4) and 2.96 (×2) Å and 6 Mo at 3.66 (×2) and 3.69 (×4) Å.", "largest_moments_μB": ["Mo 0.72", "Mo -0.72", "Mo 0.68", "Mo 0.67", "Mo 0.64", "Mo 0.22", "Mo -0.14"], "Bader_charges_e": ["Ca +1.32"], "one_electron_levels_in_the_gap_eV": {"HSE06": ["0.09 (×2): up, filled, 68% on Mo, 30% on Te", "0.25: up, filled, 63% on Mo, 34% on Te", "1.25: up, empty, 63% on Mo, 35% on Te", "0.28: down, filled, 65% on Mo, 32% on Te", "1.14: down, empty, 62% on Mo, 34% on Te", "1.32: down, empty, 68% on Mo, 29% on Te"], "r²SCAN+rVV10 with spin–orbit coupling": ["0.02: filled", "0.12: filled", "0.20: filled", "0.26: filled", "0.64: empty", "0.75: empty", "0.92: empty"]}, "charge_correction_eV": 2.65, "nearest_atoms": ["Ca 0.00 0.00 0.00", "Te -0.01 2.30 1.87", "Te -0.01 2.30 -1.87", "Te 1.97 -1.11 -1.89", "Te 1.97 -1.11 1.88", "Te -1.98 -1.12 -1.88", "Te -1.98 -1.12 1.88", "Mo -1.74 3.25 0.00", "Mo 1.96 -3.09 0.00", "Mo 3.66 -0.04 0.00", "Mo 1.77 3.25 0.00", "Mo -3.69 -0.06 0.00", "Mo -1.98 -3.11 0.00"], "next_states_found": [{"higher_by_eV": {"HSE06": 0.01}, "net_spin_μB": 4, "structure": "One Ca lies on a site of Mo, with 6 Te at 2.96 Å and 6 Mo at 3.71 Å."}, {"higher_by_eV": {"HSE06": 0.05}, "net_spin_μB": 0, "structure": "One Ca lies on a site of Mo, with 6 Te at 2.95 Å and 6 Mo at 3.65 (×2) and 3.69 (×4) Å. Its moments are opposed (a broken-symmetry state), so this isn't a true gap between multiplets."}]}], "run_times": ["r²SCAN+rVV10 single point in our DFT code (36 atoms): 14 s on 4 vCPUs (AMD EPYC).", "r²SCAN+rVV10 rough relaxations of the search, up to eight in turn, in our DFT code, 22 runs (36 atoms): 27 to 1,197 s each on 4 vCPUs (AMD EPYC 9755).", "relaxations with a learned potential, and not DFT (36 atoms): 2 s on one shared H100.", "r²SCAN+rVV10 single point in our DFT code, 7 runs (108 atoms): 43 to 315 s each on 16 vCPUs (AMD EPYC, AMD EPYC 9755, Intel Xeon 6975P-C).", "r²SCAN+rVV10 relaxation in our DFT code, 12 runs (108 atoms): 154 to 623 s each on 16 vCPUs (AMD EPYC 9755, Intel Xeon 6975P-C).", "HSE06 single point in our DFT code (108 atoms): 14 s on one H100.", "HSE06 relaxation in our DFT code, 14 runs (108 atoms): 14 to 43 s each on one H100.", "HSE06 search for a lower electronic state in our DFT code, 5 runs (108 atoms): 56 to 83 s each on one H100.", "r²SCAN+rVV10 search for a lower electronic state in our DFT code, 6 runs (108 atoms): 549 to 2,187 s each on 16 vCPUs (AMD EPYC 9755, Intel Xeon 6975P-C).", "screened hybrid single point in our DFT code (108 atoms): 31 s on one H200.", "screened hybrid single point with a search for a lower electronic state in our DFT code, 5 runs (108 atoms): 54 to 184 s each on one H100.", "rev-vdW-DF2 single point in our DFT code (108 atoms): 26 s on 16 vCPUs (AMD EPYC).", "rev-vdW-DF2 relaxation with a search for a lower electronic state in our DFT code, 5 runs (108 atoms): 135 to 569 s each on 16 vCPUs (AMD EPYC 9755).", "r²SCAN+rVV10 spin–orbit single point in our DFT code (108 atoms): 15 s on one H200.", "r²SCAN+rVV10 spin–orbit single point with a search for a lower electronic state in our DFT code, 5 runs (108 atoms): 28 to 77 s each on one H100.", "r²SCAN+rVV10 single point in our DFT code (243 atoms): 141 s on 32 vCPUs (AMD EPYC).", "r²SCAN+rVV10 relaxation in our DFT code, 5 runs (243 atoms): 35 to 63 s each on one H100."]}